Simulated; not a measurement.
{"series": "On β-PbF₂(111), one Pb atom takes one acac after another", "what_changes": "their number", "about": "These values are gathered from the members' own records, and the series may have further members that aren't given here. A pair of members is compared in the methods that have both. The methods disagree on it if two put it in opposite orders, each by more than any stated margin, and it's otherwise too close to tell if one is within that margin. Signs are counted likewise. A percentage is null where the mean size is within the margin. Agreement between methods doesn't show that they're right.", "quantities": [{"quantity": "the energy to take up the last ligand from its acid, in eV", "methods_and_checks": ["A model of a step in thermal atomic layer etching. Materials and reagents are varied systematically, so this pair needn't be a known or workable etch. Each value is the energy of its equation's right side less the left, so a large positive one is a very unfavourable step. What isn't in square brackets is a gas. Each gas is the one written molecule, though some would condense or form dimers, as those of Al and Ga do strongly. Plane-wave PAW DFT, with no zero-point terms. Learned potentials proposed the structures, r²SCAN+rVV10 converged them, and any other method is a single point on those. RPBE has no dispersion term, so can put a state that dispersion binds, as it does a large adsorbed molecule, far too high. This sort missed our check against the temperatures at which chlorosilanes and TiCl₄ begin to etch fluoride powders, which tests only an order. Over 17 cases, the energy of an atom's whole removal from one flat face in r²SCAN+rVV10 put 28 of 38 like pairs (74%) in the measured order, where the mark was 75% and chance gives 50%. Those cases rest on seven slabs, and no other ligand or sort of surface was tested. With two or more ligands on the atom, one search alone can miss a far lower form. "], "members": [{"member": "1", "note": "[surface] + Hacac → [Pb with 1 acac] + HF. With 1 acac, 1 of the surface's own F has gone to a new site, and that state's energy includes this, on which the methods can differ much. acac is acetylacetonate. With a first anionic ligand this site rebuilds locally, which in three cases gained only 0.1 to 0.2 eV in r²SCAN+rVV10. The other methods probably differ mostly over that, and not over the exchange. The vacancy rebuilds likewise. The whole face can rebuild to a lower form. Its own record lists a doubt.", "r²SCAN+rVV10": -0.12, "HSE06-D3(BJ)": 0.09, "rev-vdW-DF2": 0.45, "RPBE": 1.62, "ωB97M-V": -0.18}, {"member": "2", "note": "[Pb with 1 acac] + Hacac → [Pb with 2 acac] + HF. With 1 acac, 1 of the surface's own F has gone to a new site, and that state's energy includes this, on which the methods can differ much. With 2 acac, 1 of the surface's own F has gone to a new site, and that state's energy includes this, on which the methods can differ much. acac is acetylacetonate. With a first anionic ligand this site rebuilds locally, which in three cases gained only 0.1 to 0.2 eV in r²SCAN+rVV10. The other methods probably differ mostly over that, and not over the exchange. The vacancy rebuilds likewise. The whole face can rebuild to a lower form. Its own record lists a doubt.", "r²SCAN+rVV10": -0.02, "HSE06-D3(BJ)": -0.14, "rev-vdW-DF2": 0.03, "ωB97M-V": -0.14}]}, {"quantity": "the energy for the atom to leave with its ligands, in eV", "methods_and_checks": ["A model of a step in thermal atomic layer etching. Materials and reagents are varied systematically, so this pair needn't be a known or workable etch. Each value is the energy of its equation's right side less the left, so a large positive one is a very unfavourable step. What isn't in square brackets is a gas. Each gas is the one written molecule, though some would condense or form dimers, as those of Al and Ga do strongly. Plane-wave PAW DFT, with no zero-point terms. Learned potentials proposed the structures, r²SCAN+rVV10 converged them, and any other method is a single point on those. RPBE has no dispersion term, so can put a state that dispersion binds, as it does a large adsorbed molecule, far too high. This sort missed our check against the temperatures at which chlorosilanes and TiCl₄ begin to etch fluoride powders, which tests only an order. Over 17 cases, the energy of an atom's whole removal from one flat face in r²SCAN+rVV10 put 28 of 38 like pairs (74%) in the measured order, where the mark was 75% and chance gives 50%. Those cases rest on seven slabs, and no other ligand or sort of surface was tested. With two or more ligands on the atom, one search alone can miss a far lower form. "], "members": [{"member": "1", "note": "[Pb with 1 acac] → [vacancy] + PbF(acac). With 1 acac, 1 of the surface's own F has gone to a new site, and that state's energy includes this, on which the methods can differ much. With a first anionic ligand this site rebuilds locally, which in three cases gained only 0.1 to 0.2 eV in r²SCAN+rVV10. The other methods probably differ mostly over that, and not over the exchange. The vacancy rebuilds likewise. The whole face can rebuild to a lower form. Its own record lists a doubt.", "r²SCAN+rVV10": 2.57, "HSE06-D3(BJ)": 2.73, "rev-vdW-DF2": 2.58, "RPBE": 1.19, "ωB97M-V": 2.65}, {"member": "2", "note": "[Pb with 2 acac] → [vacancy] + Pb(acac)₂. With 2 acac, 1 of the surface's own F has gone to a new site, and that state's energy includes this, on which the methods can differ much. With a first anionic ligand this site rebuilds locally, which in three cases gained only 0.1 to 0.2 eV in r²SCAN+rVV10. The other methods probably differ mostly over that, and not over the exchange. The vacancy rebuilds likewise. The whole face can rebuild to a lower form. Its own record lists a doubt.", "r²SCAN+rVV10": 2.63, "HSE06-D3(BJ)": 2.91, "rev-vdW-DF2": 2.65, "ωB97M-V": 2.76}]}, {"quantity": "the energy of the whole removal from this site, in eV", "methods_and_checks": ["A model of a step in thermal atomic layer etching. Materials and reagents are varied systematically, so this pair needn't be a known or workable etch. Each value is the energy of its equation's right side less the left, so a large positive one is a very unfavourable step. What isn't in square brackets is a gas. Each gas is the one written molecule, though some would condense or form dimers, as those of Al and Ga do strongly. Plane-wave PAW DFT, with no zero-point terms. Learned potentials proposed the structures, r²SCAN+rVV10 converged them, and any other method is a single point on those. RPBE has no dispersion term, so can put a state that dispersion binds, as it does a large adsorbed molecule, far too high. This sort missed our check against the temperatures at which chlorosilanes and TiCl₄ begin to etch fluoride powders, which tests only an order. Over 17 cases, the energy of an atom's whole removal from one flat face in r²SCAN+rVV10 put 28 of 38 like pairs (74%) in the measured order, where the mark was 75% and chance gives 50%. Those cases rest on seven slabs, and no other ligand or sort of surface was tested. With two or more ligands on the atom, one search alone can miss a far lower form. "], "members": [{"member": "1", "note": "[surface] + Hacac → [vacancy] + PbF(acac) + HF. With a first anionic ligand this site rebuilds locally, which in three cases gained only 0.1 to 0.2 eV in r²SCAN+rVV10. The other methods probably differ mostly over that, and not over the exchange. The vacancy rebuilds likewise. The whole face can rebuild to a lower form. Its own record lists a doubt.", "r²SCAN+rVV10": 2.45, "HSE06-D3(BJ)": 2.82, "rev-vdW-DF2": 3.03, "RPBE": 2.82, "ωB97M-V": 2.47}, {"member": "2", "note": "[surface] + 2 Hacac → [vacancy] + Pb(acac)₂ + 2 HF. With a first anionic ligand this site rebuilds locally, which in three cases gained only 0.1 to 0.2 eV in r²SCAN+rVV10. The other methods probably differ mostly over that, and not over the exchange. The vacancy rebuilds likewise. The whole face can rebuild to a lower form. Its own record lists a doubt.", "r²SCAN+rVV10": 2.5, "HSE06-D3(BJ)": 2.86, "rev-vdW-DF2": 3.13, "RPBE": 3.23, "ωB97M-V": 2.44}], "agreement": {"margin": 0.03, "all methods but RPBE": {"on_each_member's_sign": {"agree": 2, "disagree": 0}, "on_each_pair's_order": {"agree": 0, "disagree": 0, "too_close_to_tell": 1}}, "all methods": {"on_each_member's_sign": {"agree": 2, "disagree": 0}, "on_each_pair's_order": {"agree": 0, "disagree": 0, "too_close_to_tell": 1}}, "HSE06-D3(BJ) against r²SCAN+rVV10": {"on_each_member's_sign": {"agree": 2, "disagree": 0}, "on_each_pair's_order": {"agree": 1, "disagree": 0}, "mean_difference": 0.365, "mean_absolute_difference_as_percent_of_the_mean_size": 14.7, "mean_absolute_difference_in_changes_between_members_as_percent_of_their_mean_size": 20.0}, "rev-vdW-DF2 against r²SCAN+rVV10": {"on_each_member's_sign": {"agree": 2, "disagree": 0}, "on_each_pair's_order": {"agree": 1, "disagree": 0}, "mean_difference": 0.605, "mean_absolute_difference_as_percent_of_the_mean_size": 24.4, "mean_absolute_difference_in_changes_between_members_as_percent_of_their_mean_size": 100.0}, "ωB97M-V against r²SCAN+rVV10": {"on_each_member's_sign": {"agree": 2, "disagree": 0}, "on_each_pair's_order": {"agree": 0, "disagree": 0, "too_close_to_tell": 1}, "mean_difference": -0.02, "mean_absolute_difference_as_percent_of_the_mean_size": 1.6, "mean_absolute_difference_in_changes_between_members_as_percent_of_their_mean_size": 160.0}, "RPBE against r²SCAN+rVV10": {"on_each_member's_sign": {"agree": 2, "disagree": 0}, "on_each_pair's_order": {"agree": 1, "disagree": 0}, "mean_difference": 0.55, "mean_absolute_difference_as_percent_of_the_mean_size": 22.2, "mean_absolute_difference_in_changes_between_members_as_percent_of_their_mean_size": 720.0}}}, {"quantity": "the energy of the whole removal from the bulk crystal, in eV", "methods_and_checks": ["A model of a step in thermal atomic layer etching. Materials and reagents are varied systematically, so this pair needn't be a known or workable etch. Each value is the energy of its equation's right side less the left, so a large positive one is a very unfavourable step. What isn't in square brackets is a gas. Each gas is the one written molecule, though some would condense or form dimers, as those of Al and Ga do strongly. Plane-wave PAW DFT, with no zero-point terms. Learned potentials proposed the structures, r²SCAN+rVV10 converged them, and any other method is a single point on those. RPBE has no dispersion term, so can put a state that dispersion binds, as it does a large adsorbed molecule, far too high. This sort missed our check against the temperatures at which chlorosilanes and TiCl₄ begin to etch fluoride powders, which tests only an order. Over 17 cases, the energy of an atom's whole removal from one flat face in r²SCAN+rVV10 put 28 of 38 like pairs (74%) in the measured order, where the mark was 75% and chance gives 50%. Those cases rest on seven slabs, and no other ligand or sort of surface was tested. With two or more ligands on the atom, one search alone can miss a far lower form. "], "members": [{"member": "1", "note": "[Pb's share of the crystal] + Hacac → PbF(acac) + HF. Its own record lists a doubt.", "r²SCAN+rVV10": 2.19, "HSE06-D3(BJ)": 2.08, "rev-vdW-DF2": 2.0, "RPBE": 1.28, "ωB97M-V": 2.1}, {"member": "2", "note": "[Pb's share of the crystal] + 2 Hacac → Pb(acac)₂ + 2 HF. Its own record lists a doubt.", "r²SCAN+rVV10": 2.23, "HSE06-D3(BJ)": 2.12, "rev-vdW-DF2": 2.11, "RPBE": 1.69, "ωB97M-V": 2.07}], "agreement": {"margin": 0.03, "all methods but RPBE": {"on_each_member's_sign": {"agree": 2, "disagree": 0}, "on_each_pair's_order": {"agree": 0, "disagree": 0, "too_close_to_tell": 1}}, "all methods": {"on_each_member's_sign": {"agree": 2, "disagree": 0}, "on_each_pair's_order": {"agree": 0, "disagree": 0, "too_close_to_tell": 1}}, "HSE06-D3(BJ) against r²SCAN+rVV10": {"on_each_member's_sign": {"agree": 2, "disagree": 0}, "on_each_pair's_order": {"agree": 1, "disagree": 0}, "mean_difference": -0.11, "mean_absolute_difference_as_percent_of_the_mean_size": 5.0, "mean_absolute_difference_in_changes_between_members_as_percent_of_their_mean_size": 0.0}, "rev-vdW-DF2 against r²SCAN+rVV10": {"on_each_member's_sign": {"agree": 2, "disagree": 0}, "on_each_pair's_order": {"agree": 1, "disagree": 0}, "mean_difference": -0.155, "mean_absolute_difference_as_percent_of_the_mean_size": 7.0, "mean_absolute_difference_in_changes_between_members_as_percent_of_their_mean_size": 175.0}, "ωB97M-V against r²SCAN+rVV10": {"on_each_member's_sign": {"agree": 2, "disagree": 0}, "on_each_pair's_order": {"agree": 0, "disagree": 0, "too_close_to_tell": 1}, "mean_difference": -0.125, "mean_absolute_difference_as_percent_of_the_mean_size": 5.7, "mean_absolute_difference_in_changes_between_members_as_percent_of_their_mean_size": 175.0}, "RPBE against r²SCAN+rVV10": {"on_each_member's_sign": {"agree": 2, "disagree": 0}, "on_each_pair's_order": {"agree": 1, "disagree": 0}, "mean_difference": -0.725, "mean_absolute_difference_as_percent_of_the_mean_size": 32.8, "mean_absolute_difference_in_changes_between_members_as_percent_of_their_mean_size": 925.0}}}, {"quantity": "the energy to take up the last ligand from another reagent, in eV", "methods_and_checks": ["A model of a step in thermal atomic layer etching. Materials and reagents are varied systematically, so this pair needn't be a known or workable etch. Each value is the energy of its equation's right side less the left, so a large positive one is a very unfavourable step. What isn't in square brackets is a gas. Each gas is the one written molecule, though some would condense or form dimers, as those of Al and Ga do strongly. Plane-wave PAW DFT, with no zero-point terms. Learned potentials proposed the structures, r²SCAN+rVV10 converged them, and any other method is a single point on those. RPBE has no dispersion term, so can put a state that dispersion binds, as it does a large adsorbed molecule, far too high. This sort missed our check against the temperatures at which chlorosilanes and TiCl₄ begin to etch fluoride powders, which tests only an order. Over 17 cases, the energy of an atom's whole removal from one flat face in r²SCAN+rVV10 put 28 of 38 like pairs (74%) in the measured order, where the mark was 75% and chance gives 50%. Those cases rest on seven slabs, and no other ligand or sort of surface was tested. With two or more ligands on the atom, one search alone can miss a far lower form. "], "members": [{"member": "1", "note": "[surface] + Sn(acac)₂ → [Pb with 1 acac] + SnF(acac). With 1 acac, 1 of the surface's own F has gone to a new site, and that state's energy includes this, on which the methods can differ much. With a first anionic ligand this site rebuilds locally, which in three cases gained only 0.1 to 0.2 eV in r²SCAN+rVV10. The other methods probably differ mostly over that, and not over the exchange. The vacancy rebuilds likewise. The whole face can rebuild to a lower form. Its own record lists a doubt.", "r²SCAN+rVV10": -0.35, "HSE06-D3(BJ)": -0.14, "rev-vdW-DF2": 0.19, "RPBE": 1.06, "ωB97M-V": -0.32}, {"member": "2", "note": "[Pb with 1 acac] + Sn(acac)₂ → [Pb with 2 acac] + SnF(acac). With 1 acac, 1 of the surface's own F has gone to a new site, and that state's energy includes this, on which the methods can differ much. With 2 acac, 1 of the surface's own F has gone to a new site, and that state's energy includes this, on which the methods can differ much. With a first anionic ligand this site rebuilds locally, which in three cases gained only 0.1 to 0.2 eV in r²SCAN+rVV10. The other methods probably differ mostly over that, and not over the exchange. The vacancy rebuilds likewise. The whole face can rebuild to a lower form. Its own record lists a doubt.", "r²SCAN+rVV10": -0.24, "HSE06-D3(BJ)": -0.37, "rev-vdW-DF2": -0.23, "ωB97M-V": -0.29}]}, {"quantity": "the energy of the whole removal from this site by that reagent, in eV", "methods_and_checks": ["A model of a step in thermal atomic layer etching. Materials and reagents are varied systematically, so this pair needn't be a known or workable etch. Each value is the energy of its equation's right side less the left, so a large positive one is a very unfavourable step. What isn't in square brackets is a gas. Each gas is the one written molecule, though some would condense or form dimers, as those of Al and Ga do strongly. Plane-wave PAW DFT, with no zero-point terms. Learned potentials proposed the structures, r²SCAN+rVV10 converged them, and any other method is a single point on those. RPBE has no dispersion term, so can put a state that dispersion binds, as it does a large adsorbed molecule, far too high. This sort missed our check against the temperatures at which chlorosilanes and TiCl₄ begin to etch fluoride powders, which tests only an order. Over 17 cases, the energy of an atom's whole removal from one flat face in r²SCAN+rVV10 put 28 of 38 like pairs (74%) in the measured order, where the mark was 75% and chance gives 50%. Those cases rest on seven slabs, and no other ligand or sort of surface was tested. With two or more ligands on the atom, one search alone can miss a far lower form. "], "members": [{"member": "1", "note": "[surface] + Sn(acac)₂ → [vacancy] + PbF(acac) + SnF(acac). With a first anionic ligand this site rebuilds locally, which in three cases gained only 0.1 to 0.2 eV in r²SCAN+rVV10. The other methods probably differ mostly over that, and not over the exchange. The vacancy rebuilds likewise. The whole face can rebuild to a lower form. Its own record lists a doubt.", "r²SCAN+rVV10": 2.22, "HSE06-D3(BJ)": 2.59, "rev-vdW-DF2": 2.77, "RPBE": 2.25, "ωB97M-V": 2.33}, {"member": "2", "note": "[surface] + 2 Sn(acac)₂ → [vacancy] + Pb(acac)₂ + 2 SnF(acac). With a first anionic ligand this site rebuilds locally, which in three cases gained only 0.1 to 0.2 eV in r²SCAN+rVV10. The other methods probably differ mostly over that, and not over the exchange. The vacancy rebuilds likewise. The whole face can rebuild to a lower form. Its own record lists a doubt.", "r²SCAN+rVV10": 2.04, "HSE06-D3(BJ)": 2.4, "rev-vdW-DF2": 2.61, "RPBE": 2.09, "ωB97M-V": 2.14}], "agreement": {"margin": 0.03, "all methods but RPBE": {"on_each_member's_sign": {"agree": 2, "disagree": 0}, "on_each_pair's_order": {"agree": 1, "disagree": 0}}, "all methods": {"on_each_member's_sign": {"agree": 2, "disagree": 0}, "on_each_pair's_order": {"agree": 1, "disagree": 0}}, "HSE06-D3(BJ) against r²SCAN+rVV10": {"on_each_member's_sign": {"agree": 2, "disagree": 0}, "on_each_pair's_order": {"agree": 1, "disagree": 0}, "mean_difference": 0.365, "mean_absolute_difference_as_percent_of_the_mean_size": 17.1, "mean_absolute_difference_in_changes_between_members_as_percent_of_their_mean_size": 5.6}, "rev-vdW-DF2 against r²SCAN+rVV10": {"on_each_member's_sign": {"agree": 2, "disagree": 0}, "on_each_pair's_order": {"agree": 1, "disagree": 0}, "mean_difference": 0.56, "mean_absolute_difference_as_percent_of_the_mean_size": 26.3, "mean_absolute_difference_in_changes_between_members_as_percent_of_their_mean_size": 11.1}, "ωB97M-V against r²SCAN+rVV10": {"on_each_member's_sign": {"agree": 2, "disagree": 0}, "on_each_pair's_order": {"agree": 1, "disagree": 0}, "mean_difference": 0.105, "mean_absolute_difference_as_percent_of_the_mean_size": 4.9, "mean_absolute_difference_in_changes_between_members_as_percent_of_their_mean_size": 5.6}, "RPBE against r²SCAN+rVV10": {"on_each_member's_sign": {"agree": 2, "disagree": 0}, "on_each_pair's_order": {"agree": 1, "disagree": 0}, "mean_difference": 0.04, "mean_absolute_difference_as_percent_of_the_mean_size": 1.9, "mean_absolute_difference_in_changes_between_members_as_percent_of_their_mean_size": 11.1}}}]}